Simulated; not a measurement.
{"material": "amorphous Ge₁₆Sb₁₀As₆S₆₈", "family": "infrared chalcogenide glasses", "design": {"base": "S", "second": "Sb", "second_percent": 10, "third": "As", "third_percent": 6, "fourth": "Ge", "fourth_percent": 16}, "nominal_atomic_percent": {"As": 6.0, "Ge": 16.0, "S": 68.0, "Sb": 10.0}, "method": "One cell of this glass, which learned potentials quenched from the melt and DFT then relaxed. One cell's values scatter about the glass's. The melts were cooled under a load, which was chosen to bring six trial glasses near their measured densities. So fast a quench leaves more disorder than a real glass has, and the composition may really crystallise or unmix. VASP then calculated the cells in r²SCAN+rVV10 at one k-point, without spin. A learned potential proposes how the ions follow a strain or a field, and directions in which it slides are pinned. That can leave one cell's modulus a fifth too high. The moduli are Voigt's averages, an upper bound. Neighbours are counted within 0.4 Å of the sum of their covalent radii but not across four-membered rings, and their means are over the atoms. The mean bond length averages each kind of bond's median. The formation energy is from the elements' crystals and molecules, with no correction. The electrons' responses are plain r²SCAN's. The spectrum is of independent electrons on a finer mesh, with the empty bands raised by HSE06's shift. Tauc's line is fitted where α is 100,000 to 400,000 per cm. The index is at 1550 nm, from that spectrum alone. The index leaves out the defects' absorption, below the Tauc gap or under 0.25 eV in r²SCAN. A nearly gapless cell's index can be a fifth from the others'.", "check_against_measurements": {"summary": "Against measurements on chalcogenide films and glasses, this method's mean error, and its root-mean-square error in a change, were: density 3% low and 4% (32 cases, and 1 with no value); Young's modulus 14% low and 20% (32 cases); index 7% high and 11% (18 cases); dielectric constant κ 4% high and 24% (8 cases, and 2 with no value); Tauc gap 22% low and 29% (27 cases). Over amorphous materials of all sorts, they were 1% high and 2% for 50 bond lengths, and 1% high and 13% for 53 coordination numbers. Between like materials the Tauc gap did no better than predicting no change. There were too few cases to judge dielectric constant κ. No formation energy or thermal conductivity was compared.", "properties": {"density": {"bar": "met", "least_change_taken_as_resolved": "10%"}, "Young's modulus": {"bar": "missed, with an error in a change of 20%, against a bar of 13% and 44% for predicting no change", "least_change_taken_as_resolved": "22%"}, "refractive index": {"bar": "missed, with an error in a change of 11%, against a bar of 3.5% and 22% for predicting no change", "least_change_taken_as_resolved": "13%"}, "mean bond length": {"bar": "missed, with an error in a change of 2.7% among films, against a bar of 2% and 22% for predicting no change", "least_change_taken_as_resolved": "4%"}, "mean coordination number": {"bar": "missed, with an error in a change of 13% (15% among films), against a bar of 10% and 69% for predicting no change", "least_change_taken_as_resolved": "17%"}}, "failed": {"Tauc gap, between like materials": "an error in a change of 29%, against a bar of 9% and 24% for predicting no change"}}, "atoms_in_the_cell": {"As": 6, "Ge": 16, "S": 68, "Sb": 10}, "density_g_per_cm3": 2.974, "youngs_modulus_gpa": 12.649, "mean_coordination": 2.52, "mean_bond_length_angstrom": 2.293, "formation_energy_ev_per_atom": -0.191, "refractive_index": 2.22, "tauc_gap_ev": 2.513, "bulk_modulus_gpa": 10.879, "shear_modulus_gpa": 4.842, "hse06_gap_between_levels_at_gamma_ev": 1.14, "failures": ["It gave no response to a field. Its Born charges missed their sum rule by over 0.1 e an atom, as a stalled run's can, and it is left out."], "structure_from_the_learned_potential": {"cubic_cell_side_angstrom": 13.925, "positions_angstrom": {"As": [[8.097, 12.321, 2.503], [11.997, 12.692, 0.597], [2.666, 8.8, 12.672], [10.121, 1.835, 11.777], [5.525, 13.117, 9.783], [6.889, 6.198, 9.458]], "Ge": [[7.818, 9.372, 0.081], [4.899, 7.87, 7.315], [13.099, 9.19, 4.741], [4.374, 1.933, 2.598], [6.93, 6.223, 12.96], [4.064, 7.574, 4.505], [12.171, 6.582, 6.725], [2.198, 1.324, 7.171], [13.027, 1.375, 12.604], [0.077, 11.977, 2.816], [9.433, 6.482, 1.3], [9.155, 12.2, 5.32], [6.456, 11.023, 7.06], [5.1, 10.889, 12.269], [5.287, 5.347, 2.109], [12.058, 6.044, 10.215]], "S": [[3.741, 0.145, 6.129], [1.076, 10.168, 11.754], [2.063, 6.881, 11.658], [2.193, 2.023, 2.596], [7.506, 13.418, 4.425], [8.451, 10.35, 6.308], [13.089, 0.009, 2.238], [12.857, 8.708, 6.903], [12.057, 1.795, 10.594], [10.408, 13.523, 6.553], [0.791, 7.86, 3.645], [2.235, 12.267, 2.896], [7.91, 8.072, 12.198], [13.341, 11.375, 4.877], [9.826, 13.507, 11.602], [13.089, 4.905, 11.816], [0.51, 0.041, 7.753], [2.128, 3.274, 9.951], [6.557, 1.196, 10.326], [13.111, 5.384, 8.364], [11.324, 7.331, 0.547], [3.726, 1.635, 12.155], [10.097, 11.624, 3.391], [13.105, 10.758, 1.196], [10.118, 5.278, 3.051], [0.874, 2.308, 13.266], [12.164, 8.243, 10.542], [9.969, 6.494, 6.775], [3.354, 3.59, 11.52], [3.491, 5.715, 3.408], [12.181, 2.494, 6.061], [11.245, 8.554, 3.77], [5.175, 3.402, 1.076], [13.559, 4.623, 1.727], [1.133, 5.577, 0.82], [9.938, 5.404, 10.322], [3.58, 12.355, 12.484], [2.864, 7.936, 6.384], [9.376, 10.893, 13.572], [5.404, 2.37, 4.496], [4.436, 8.968, 11.337], [8.735, 2.792, 5.524], [6.414, 4.904, 11.264], [5.923, 9.433, 8.532], [1.931, 8.828, 2.249], [5.217, 6.788, 0.388], [6.822, 13.05, 7.94], [13.357, 11.186, 9.048], [13.878, 2.15, 4.871], [3.669, 9.389, 3.206], [4.713, 6.221, 8.772], [5.787, 1.498, 12.197], [7.081, 5.362, 3.418], [4.802, 0.05, 1.545], [13.286, 13.063, 12.721], [5.897, 10.449, 0.41], [11.206, 2.001, 13.77], [6.764, 11.504, 10.862], [1.391, 3.056, 5.955], [8.151, 8.214, 1.964], [7.335, 4.474, 8.063], [13.209, 5.635, 5.039], [3.504, 2.402, 8.631], [8.464, 4.956, 0.025], [8.823, 0.166, 1.343], [6.073, 7.548, 5.445], [3.094, 11.297, 8.675], [4.972, 11.025, 5.422]], "Sb": [[7.506, 2.922, 3.358], [2.767, 11.821, 6.268], [1.286, 12.625, 9.76], [10.495, 1.262, 4.734], [13.873, 6.888, 12.947], [9.778, 4.39, 8.06], [0.476, 9.036, 9.673], [2.319, 0.071, 1.015], [8.015, 12.96, 13.14], [12.212, 6.448, 2.877]]}}, "structure_relaxed_by_dft": {"cubic_cell_side_angstrom": 14.09, "positions_angstrom": {"As": [[8.437, 12.475, 2.593], [12.084, 12.838, 0.533], [2.698, 9.001, 13.066], [10.825, 1.871, 12.08], [5.62, 13.495, 9.915], [6.831, 6.372, 9.82]], "Ge": [[7.818, 9.73, 0.169], [4.961, 7.998, 7.491], [13.371, 9.206, 4.785], [4.277, 1.992, 2.472], [6.805, 6.585, 13.34], [4.027, 7.687, 4.708], [12.287, 6.71, 6.849], [2.096, 1.042, 6.845], [13.631, 0.957, 12.788], [0.025, 11.851, 2.472], [9.389, 6.785, 1.418], [9.144, 12.455, 5.549], [6.472, 11.129, 7.216], [5.11, 11.252, 12.527], [5.146, 5.483, 2.244], [12.352, 6.073, 10.334]], "S": [[3.472, 13.898, 5.646], [1.017, 10.171, 12.097], [2.263, 6.966, 12.184], [2.143, 1.43, 2.576], [7.52, 13.522, 4.422], [8.522, 10.56, 6.525], [13.304, 13.899, 2.207], [13.166, 8.796, 6.972], [12.746, 1.64, 10.84], [10.221, 13.888, 6.835], [0.735, 7.773, 3.666], [2.104, 11.793, 1.575], [7.801, 8.396, 12.488], [13.992, 11.342, 4.658], [10.242, 13.774, 11.894], [13.51, 4.953, 11.877], [0.397, 13.909, 7.565], [2.223, 2.697, 9.74], [7.027, 1.204, 10.113], [13.241, 5.387, 8.403], [11.372, 7.389, 0.637], [4.373, 1.949, 12.01], [10.348, 11.933, 3.74], [12.704, 10.714, 1.222], [9.952, 5.618, 3.251], [1.611, 1.623, 13.235], [12.467, 8.277, 10.613], [10.083, 6.768, 7.074], [3.513, 3.615, 10.968], [3.394, 5.862, 3.597], [12.16, 2.582, 6.29], [11.418, 8.755, 3.882], [4.726, 3.676, 1.032], [13.433, 4.694, 1.868], [0.932, 5.452, 0.943], [10.208, 5.499, 10.568], [3.492, 12.779, 12.535], [2.885, 8.052, 6.619], [9.449, 11.155, 13.742], [5.293, 2.295, 4.395], [4.398, 9.334, 11.633], [8.633, 2.956, 5.546], [6.041, 5.333, 11.694], [5.943, 9.577, 8.726], [1.899, 8.888, 2.375], [5.161, 7.118, 0.697], [6.641, 13.243, 7.914], [13.66, 11.153, 9.162], [13.713, 2.157, 4.908], [3.531, 9.541, 3.459], [4.725, 6.373, 8.965], [6.382, 1.959, 11.918], [6.966, 5.382, 3.505], [5.002, 0.274, 1.198], [13.657, 12.853, 12.962], [5.927, 10.922, 0.512], [12.025, 1.87, 14.056], [6.756, 11.833, 11.095], [1.273, 2.886, 5.814], [8.182, 8.597, 2.068], [7.42, 4.607, 8.529], [13.144, 5.671, 5.099], [3.548, 1.822, 8.365], [8.371, 5.287, 0.133], [9.115, 0.219, 1.463], [6.072, 7.585, 5.595], [3.26, 11.661, 8.838], [5.072, 11.001, 5.513]], "Sb": [[7.456, 2.96, 3.382], [2.828, 11.629, 6.384], [1.254, 12.857, 9.658], [10.463, 1.385, 4.969], [0.002, 6.911, 13.192], [9.864, 4.613, 8.29], [0.662, 9.081, 9.93], [2.676, 13.982, 0.642], [8.287, 13.335, 13.362], [12.145, 6.57, 2.984]]}}, "run_times": ["melt and quench on a learned NEP in LAMMPS, and an anneal on PET-MAD-S 1.6, 6 runs (100 atoms): 687 to 743 s each on 4 vCPUs (Intel Xeon).", "r²SCAN+rVV10 relaxation in VASP, 6 runs (100 atoms): 503 to 1,958 s each on 16 vCPUs (Intel Xeon).", "r²SCAN response to a field in VASP, 4 runs (100 atoms): 974 to 2,862 s each on 16 vCPUs (AMD EPYC, Intel Xeon).", "r²SCAN+rVV10 force constants in VASP, 3 runs (100 atoms): 536 to 934 s each on 16 vCPUs (AMD EPYC, Intel Xeon).", "r²SCAN+rVV10 elastic constants in VASP, 6 runs (100 atoms): 620 to 1,100 s each on 16 vCPUs (AMD EPYC, Intel Xeon).", "HSE06 levels in VASP, 4 runs (100 atoms): 134 to 323 s each on 16 vCPUs (AMD EPYC, Intel Xeon).", "r²SCAN optical spectrum in VASP, 4 runs (100 atoms): 439 to 765 s each on 16 vCPUs (AMD EPYC, Intel Xeon)."]}